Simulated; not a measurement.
{"formula": "V3Al2C", "space_group": "P4_132", "property": "surface energy and work function", "of": {"face": "(1 1 0)", "termination": "2 V, with 2 Al at 0.15 Å beneath it as cut"}, "method": {"name": "r²SCAN on a slab", "program": "dft", "known_error": "In our r²SCAN tests, work functions were 0.2 eV too low on average and up to 0.7 (37 faces of 16 crystals), and five elements' mean surface energies within 21% of measurement; compounds' are untested."}, "notes": ["The surface stress is rough: in our test on one face of a metal, it went from 0.8 to 1.9 N/m with the mesh and the thickness.", "The cut breaks 38.5 V–Al (2.77 to 2.83 Å), 12.8 V–V (2.81 Å), 6.4 Al–Al (2.47 Å) and 6.4 V–C (2.07 Å) bonds per nm², for the two new faces together.", "The slab is bare and stoichiometric. A learned potential (PET-OMat) chose its cut and starting positions, from which r²SCAN relaxed it. A reconstruction may have been missed, and no other thickness was tried."], "values": {"surface_energy_J_per_m2": 2.39, "work_function_eV": 4.34, "tensile_surface_stress_averaged_over_directions_N_per_m": 1.5, "outer_atoms_move_out_from_slab_middle_A": {"V": -0.22}}, "structure": {"cell": {"a": 6.639}, "sites": [["V", "12d", 0.125, 0.207, 0.457], ["Al", "8c", 0.0683, 0.0683, 0.0683], ["C", "4a", 0.375, 0.375, 0.375]], "relaxed_in": "r²SCAN", "starting_structure": "a guess, made by putting other elements into another crystal's structure, and relaxing or resizing it with learned potentials", "slab": {"atoms": 72, "thickness_A": 14.1, "surface_cell": {"a": 6.64, "b": 9.39, "gamma": 90.0}}}, "ground_state": {"method": "r²SCAN", "program": "dft", "energy_above_hull_meV_per_atom": 26, "magnetic_order": "none"}, "run_times": {"this_property": ["The learned potential PET-OMat, first guess at the structure, which DFT may not use (24 atoms): 8 s on 4 vCPUs (Intel Xeon).", "The learned potential PET-OMat, screening and relaxations of candidate slabs, 4 runs: from 56 s (at most 112 atoms, 1 face) to 3.4 min (at most 112 atoms, 5 faces) on 16 vCPUs (AMD EPYC), summing to 9.5 min.", "r²SCAN relaxation in a fixed cell, 5 runs (cell with vacuum, 6 steps): from 79 s (72 atoms, 16 k-points) to 3.7 min (96 atoms, 16 k-points) on 16 vCPUs (Intel Xeon), summing to 11 min.", "r²SCAN single point, 9 runs: from 29 s (24 atoms, 810 k-points) to 4.6 min (96 atoms, 36 k-points, cell with vacuum) on 16 vCPUs (Intel Xeon), summing to 16 min.", "Together these used 9.8 vCPU-hours.", "These runs were for 5 cuts of its faces together."]}}